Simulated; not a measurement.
{"formula": "YbS", "space_group": "Fm-3m", "property": "relaxed structure and ground state", "method": {"name": "MS2", "program": "VASP 6.6.1", "in_general": "The crystal is relaxed with density functional theory in VASP, a plane-wave PAW code, using MS2, a meta-GGA functional, with spin. DFT starts from a learned potential's guess (PET-MAD or PET-OMat) where that lies near the starting structure, and from the starting structure too where the guess goes far. A few collinear magnetic orders are tried wherever a moment survives, and the relaxation keeps the starting symmetry unless such an order lowers it. All this is at 0 K, for perfectly ordered crystals, without zero-point energy, spin–orbit coupling, a Hubbard U or long-range dispersion forces. VASP gives the energies, forces and stresses, and our own optimiser moves the atoms and the cell, with the stress corrected for the finite cutoff. In our tests, runs on one structure settled in states up to 0.17 eV per atom apart, and volumes were up to 8% too small."}, "caution": "Some of these results are doubtful; see the notes after them.", "structure": {"cell": {"a": 5.507}, "sites": [["Yb", "4a", 0, 0, 0], ["S", "4b", 0.5, 0.5, 0.5]], "relaxed_in": "MS2", "starting_structure": "a measured one from the Crystallography Open Database", "before_relaxation": {"space_group": "Fm-3m", "cell": {"a": 5.677}, "sites": [["Yb", "4a", 0, 0, 0], ["S", "4b", 0.5, 0.5, 0.5]]}}, "values": {"volume_Å3_per_atom": 20.88, "density_g_per_cm3": 8.16, "formation_energy_eV_per_atom": -2.278, "band_gap_eV": 0.0, "magnetic_order": "none"}, "measured": ["Measured at an unlisted temperature: a = 5.677 Å (Valence Instab. Relat. Narrow-Band Phenom., Proc. Int. Conf., page 61, 1977; COD 1538573). The relaxed volume is 8.7% smaller."], "notes_on_the_results": {"notes": ["Relaxed YbS: space group Fm-3m, 2 atoms in the primitive cell, 20.88 Å³ per atom, 8.16 g/cm³", "Neighbours: Yb has 6 S at 2.75 Å [YbS₆ octahedron]. S has 6 Yb at 2.75 Å. The shortest Yb–Yb distance is 3.89 Å.", "Formation energy: −2.278 eV per atom, from fcc Yb (space group Fm-3m) and orthorhombic S₈ (space group Fddd).", "Magnetism: no moments. No lower state came from starting with parallel spins. The first, coarse run had moments, which died in the relaxation.", "Band gap (MS2): none, as the valence and conduction bands overlap, by at least 0.15 eV. The density of states at the Fermi level, averaged over about 0.1 eV, is 0.67 per eV per atom. But MS2 puts ytterbium's filled 4f states too high, which often closes a gap. The electrons here nearly fill whole bands, so the real crystal may well be a semiconductor."], "on_the_method": {"caveats": ["The density of states at the Fermi level, averaged over about 0.1 eV, is 0.67 per eV per atom. But MS2 puts ytterbium's filled 4f states too high, which often closes a gap."]}}, "run_times": {"this_calculation": ["VASP, MS2 single point, 3 runs (2 atoms, light settings): from 37 s (1,024 k-points) to 99 s (1,024 k-points, spin-polarised) on 4 vCPUs (AMD EPYC), summing to 3.5 min.", "The learned potential PET-OMat, finite-difference Hessian to precondition DFT's relaxation, 3 runs (2 atoms): 8 to 9 s each on 4 vCPUs (Intel Xeon), summing to 26 s.", "VASP, MS2 relaxation, 3 runs (2 atoms): from 4.2 min (14×14×14 k-mesh, 3 steps) to 19 min (1,024 k-points, spin-polarised, 5 steps) on 4 vCPUs (AMD EPYC), summing to 40 min.", "VASP, MS2 single point with band energies (2 atoms, 1,024 k-points, bands at 108 k-points): 87 s on 4 vCPUs (AMD EPYC).", "Together these used 3.0 vCPU-hours."]}}